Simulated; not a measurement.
{"step": "CH2NH2* → CH2* + NH2*", "face": "θ-CuAl₂(001)", "about": "Part of a network of reactions for the thermal atomic layer deposition of CuAl2 on itself. The slab was cut from the crystal at rev-vdW-DF2's lattice (a = 6.044, c = 4.870 Å), and is 7.1 Å thick, with its lowest 55% of atoms held and Al outermost. In rev-vdW-DF2 it had the lowest surface energy of 29 endings of 9 low-index faces that aren't polar, each in its smallest cell, at chemical potentials midway between those of the film's equilibria with its two neighbouring solids. In rev-vdW-DF2's tests of this slab with Cl, CO and an adatom, a finer k-mesh than the energies' moved an energy of adsorption by up to 0.07 eV (5.8%), a wider cell (where the site was the same) by 0.02 eV (1.8%), and more held layers by 0.10 eV (8.0%), where the percentages are of those energies' mean size. The film is taken to be this form of the crystal, though it may grow in another, or be amorphous.", "method": "Plane-wave PAW DFT in our DFT code. rev-vdW-DF2 made the structures and vibrations, from starts that learned potentials proposed, and r²SCAN+rVV10, optB88-vdW and RPBE are single points on those structures. optB88-vdW is close kin to rev-vdW-DF2, so their agreement shows little, and RPBE has no dispersion, so it binds large fragments too weakly. A star marks what is adsorbed. Each fragment is alone in its cell on a clean face, where a film that grows is crowded and rough. Energies are electronic, with no zero-point energy unless they say so. The slab is Al64Cu24, with its lowest 48 atoms held, in a cell of 1.46 nm² by 22.5 Å, with a dipole correction. Its k-mesh is 3×3 for structures and 3×3 for energies, which are extrapolated from a Gaussian smearing of 0.2 eV. Each energy had a search for lower electronic states. rev-vdW-DF2's also tested for a magnet, and the other methods have spin only where it found one. Wavenumbers are with the slab held still, so by the reduced mass the stretch of a bond to one of its atoms is too low, by up to about half where that atom is much the lighter. Reactants and products are each at their lowest found, and apart, from runs that aren't among those timed here. Atoms count as bonded within 1.22 times the sum of their covalent radii plus 0.1 Å, and hollows of different stacking aren't told apart.", "search": "The learned potential PET-MAD began 18 scans and 40 guesses with the bonds half made, and refined the lowest, which it also tried at 24 other places. Another learned potential climbed from 32 copies of the lowest tops. DFT tried 3 of the lowest paths, and a lower one may exist. Moves between sites and conformers are taken to be faster than the step. One calculator jumped between all these structures, which is the likely cause of any warning on its trajectory's energy.", "known_errors": ["Against 15 barriers of small molecules on Ru, Rh, Ir and NiAl, derived from measurements (three are those of functionals that match molecular beams, one of them RPBE), the mean absolute error was 0.41 eV (46% of the mean size) in rev-vdW-DF2, 0.50 (55%) in r²SCAN+rVV10, 0.35 (39%) in optB88-vdW and 0.16 (18%) in RPBE. On average rev-vdW-DF2 put the 7 from the gas 0.56 eV (77%) too low, the 5 splittings on the surface 0.29 eV (31%) too low and the 3 recombinations 0.28 eV (22%) too high. In rev-vdW-DF2, 29 differences between them of over 0.2 eV (0.87 on average) were 58% off, and 86% had the right sign. So rev-vdW-DF2 missed our pass mark (0.2 eV and 25%, with differences under 50% off and 85% right in sign). RPBE met it. Trends between faces are barely tested. No measured case had a halogen, a precursor or a large ligand, or was on Mo or a silicide.", "A random 162 steps were searched again on PET-MAD alone, about three times as hard and from another seed. In rev-vdW-DF2 its top was over 0.1 eV lower (about 14% of a typical barrier) in 24, and that much higher in 11. Only 10 of the lower ones were converged saddles that lead to the products, and those were at most 0.5 eV lower.", "As a test of the program alone, VASP made r²SCAN+rVV10 single points on the same structures for 1099 steps of smaller fragments without spin. Its barriers differed from our DFT code's by a mean 0.004 eV (0.6% of their mean size), and by at most 0.03."], "outcome": "The top is a saddle that was converged on DFT's forces, with a negative curvature along its mode. DFT relaxations from its two sides gave the structures before and after it. Those could stop at 0.05 eV/Å, so either may be a shelf and no true minimum.", "top_above_the_reactants_eV": {"rev-vdW-DF2": 1.26, "r²SCAN+rVV10": 1.2, "optB88-vdW": 1.25, "RPBE": 1.31, "range": "0.11 eV, 9% of their mean size (0.06 eV without RPBE)"}, "reaction_energy_eV": {"rev-vdW-DF2": -1.29, "r²SCAN+rVV10": -1.73, "optB88-vdW": -1.33, "RPBE": -1.21, "range": "0.52 eV, 37% of their mean size (0.44 eV without RPBE)", "signs": "agree"}, "rates": {"about": "By transition-state theory, at kT/h over the highest in free energy of the top and the two sides, with no tunnelling, diffusion or count of equivalent paths. Where two fragments meet, a constant is per site, and is to be multiplied by both coverages. The adsorbate's atoms vibrate harmonically on a rigid slab, with imaginary modes and those under 50 cm⁻¹ raised to that, which understates the entropy of what is loosely bound.", "°C": [200, 300, 400], "forward": {"rev-vdW-DF2_zero_point_change_to_the_top_eV": -0.15, "rev-vdW-DF2_prefactor_over_the_top_at_300_°C_per_s": "2.9e+13", "log10_rate_constant_per_s": {"rev-vdW-DF2": [1.5, 3.7, 5.2], "r²SCAN+rVV10": [2.1, 4.2, 5.7], "optB88-vdW": [1.6, 3.8, 5.3], "RPBE": [0.9, 3.2, 4.9], "range": [1.2, 1.0, 0.8], "range_without_RPBE": [0.6, 0.5, 0.5]}}, "backward": {"rev-vdW-DF2_zero_point_change_to_the_top_eV": -0.04, "rev-vdW-DF2_prefactor_over_the_top_at_300_°C_per_s": "3.9e+13", "log10_rate_constant_per_s": {"rev-vdW-DF2": [-13.3, -8.5, -5.2], "r²SCAN+rVV10": [-17.3, -11.8, -8.0], "optB88-vdW": [-13.5, -8.7, -5.4], "RPBE": [-12.9, -8.2, -4.9], "range": [4.4, 3.6, 3.1], "range_without_RPBE": [4.0, 3.3, 2.8]}}}, "in_rev-vdW-DF2": {"apart": {"CH2NH2*": "C to 1 Al; N to 1 Al", "CH2*": "C to 2 Al", "NH2*": "N to 2 Al"}, "along_the_path": {"before": {"eV_against_the_top_on_the_structures_mesh": -1.1, "parting_C1–N4_Å": 1.52, "bonded": "C to 1 Al; N to 1 Al"}, "top": {"eV_against_the_top_on_the_structures_mesh": 0.0, "parting_C1–N4_Å": 2.07, "bonded": "C to 2 Al; N to 1 Al"}, "after": {"eV_against_the_top_on_the_structures_mesh": -2.22, "parting_C1–N4_Å": 3.33, "bonded": "C to 2 Al; N to 2 Al"}}, "at_the_top": {"bonds_to_the_slab_Å": {"C1–Al(s)": [2.01, 2.32], "N4–Al(s)": [1.88]}, "own_bonds_Å": {"C1–H2": 1.1, "C1–H3": 1.1, "N4–H5": 1.02, "N4–H6": 1.02}, "bader_charge_e": -1.32, "bader_charges_e": {"C1": -0.88, "H2": 0.02, "H3": 0.02, "N4": -1.22, "H5": 0.37, "H6": 0.37}, "work_function_eV": {"clean": 4.06, "with_it": 3.68}, "largest_move_of_a_slab_atom_Å": 0.31, "wavenumbers_cm-1": "414i 98 133 155 379 478 509 575 585 643 841 903 1295 1486 2954 3039 3375 3488", "structure_Å": "C1 0.00 0.00 1.64; H2 -0.78 -0.50 2.23; H3 0.50 0.78 2.24; N4 1.43 -1.43 2.09; H5 0.93 -2.12 2.65; H6 2.12 -0.94 2.66; Al(s) 1.30 -1.29 0.22; Al(s) -0.75 0.76 -0.06"}}, "run_times": ["a search for a fragment's poses with the learned potential PET-MAD (94 atoms): 136 s on 16 vCPUs (AMD EPYC).", "a search for a step's saddles with the learned potential PET-MAD (94 atoms): 492 s on 16 vCPUs (AMD EPYC).", "rev-vdW-DF2 search for a saddle and its ends in our DFT code, with the learned potential PET-MAD choosing the steps (94 atoms): 1,494 s on 16 vCPUs (AMD EPYC).", "rev-vdW-DF2 relaxation of a slab in our DFT code (88 atoms): 45 s on 16 vCPUs (AMD EPYC).", "rev-vdW-DF2 single point on a slab in our DFT code, with a search for lower electronic states, 3 runs (88 to 94 atoms): 23 to 303 s each on 16 vCPUs (AMD EPYC).", "r²SCAN+rVV10 single point on a slab in our DFT code, with a search for lower electronic states, 2 runs (88 to 94 atoms): 96 to 119 s each on 16 vCPUs (AMD EPYC).", "optB88-vdW single point on a slab in our DFT code, with a search for lower electronic states, 2 runs (88 to 94 atoms): 29 to 55 s each on 16 vCPUs (AMD EPYC).", "RPBE single point on a slab in our DFT code, with a search for lower electronic states, 2 runs (88 to 94 atoms): 28 to 42 s each on 16 vCPUs (AMD EPYC).", "searches for saddles and their ends with a learned potential, and not DFT (94 atoms): 21 s on one shared H100.", "rev-vdW-DF2 force constants of an adsorbate by finite differences in our DFT code (94 atoms): 1,013 s on 16 vCPUs (AMD EPYC)."]}